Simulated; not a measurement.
{"formula": "Cs3Ba2PuO6", "space_group": "C2/m", "property": "magnetic ground state among collinear orders", "method": {"name": "r²SCAN", "program": "dft", "known_error": "On compounds of Ce, Yb and the actinides in our tests, it told rightly whether a magnet has a net moment or is an antiferromagnet in 29 of 41, and gave moments to 30 of 43 that have no magnetic order."}, "notes": ["The moments are spins alone, and a site's is that within a sphere whose radius is about 0.4 of its atom's shortest bond.", "A label such as O2 counts that element's sites, in the structure's order.", "The values with spin–orbit coupling rest on a further run, with no atom moved and the spins started along c. All the others leave it out. A small change in an actinide's spin doesn't show that the coupling matters little.", "A partly filled 5f shell has several states in r²SCAN, and a calculation can end in one that is up to 0.1 eV per atom above the lowest, with another gap and another ranking of the magnetic orders.", "The moments on plutonium are the spins alone, without the orbital moment, which opposes the spin and is usually as large or larger. The real moments on plutonium, and their order, may be quite different, or they may vanish.", "The fillings of the 5f orbitals in these states weren't compared, so some of the difference between them may not be a coupling of the spins.", "r²SCAN puts the filled 5f levels of plutonium too high and the empty ones too low, so the real gap may be much wider than r²SCAN's, as it was by 1.5 to 2 eV in our tests of three dioxides."], "caution": "Some of these results are doubtful; see the notes after them.", "values": {"magnetic_order": "antiferromagnetic", "kind_of_order_is_decided_in_this_method": true, "net_moment_μB_per_formula_unit": 0.0, "site_moments_μB": {"Pu": [2.79, -2.79], "O2": [0.03, -0.03]}, "with_spin_orbit": {"sizes_of_spin_moments_μB": {"Pu": 2.6}}, "without_it_on_the_same_k_points": {"sizes_of_spin_moments_μB": {"Pu": 2.79}}, "list_of_orders": [{"order": "the ground state's order (spins opposed in 2/3 of the Pu–Pu pairs at 6.65 Å and none at 7.14 Å)", "energy_meV_per_magnetic_atom": -78}, {"order": "spins opposed in 2/3 of the Pu–Pu pairs at 6.65 Å and all at 7.14 Å", "energy_meV_per_magnetic_atom": -78}, {"order": "parallel spins", "energy_meV_per_magnetic_atom": 0}, {"order": "spins opposed in none of the Pu–Pu pairs at 6.65 Å and all at 7.14 Å", "energy_meV_per_magnetic_atom": 0.3}]}, "structure": {"cell": {"a": 6.656, "b": 11.516, "c": 7.138, "beta": 107.75}, "sites": [["Cs", "2a", 0, 0, 0], ["Cs", "4g", 0, 0.3339, 0], ["Ba", "4h", 0, 0.1665, 0.5], ["Pu", "2d", 0, 0.5, 0.5], ["O", "4i", 0.2847, 0, 0.6796], ["O", "8j", 0.1947, 0.3636, 0.6737]], "relaxed_in": "r²SCAN", "starting_structure": "a calculated one from the Alexandria database"}, "ground_state": {"method": "r²SCAN", "program": "dft", "energy_above_hull_meV_per_atom": 0}, "notes_on_the_results": {"notes": ["By their coarse meshes of k-points, the list's energies can be several meV off.", "Spins are opposed in 2/3 of the Pu–Pu pairs at 6.65 Å and in none at 7.14 Å. The spins form alternating (110) layers, 5.6 Å apart. With its spins parallel, the net moment is 3.00 μB per formula unit, which counts the spin outside the spheres too.", "This is the lowest state found from seven collinear starts. The list's distances and energies, per Pu, are from rougher runs with fewer k-points, on the structure relaxed from parallel spins. With the full k-points, and relaxed only where that promised a gain, this state lies 78 meV per Pu below parallel spins. Relaxing this order promised next to no gain, so its structure is the one to which the parallel start relaxed. The list leaves out further states, from +0.4 up."]}}